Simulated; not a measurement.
{"formula": "HfCr4Al", "space_group": "F-43m", "property": "plasma frequency and Fermi velocity", "method": {"name": "r²SCAN", "program": "The DFT code and BoltzTraP2 26.3.1", "known_error": "In our tests on 28 metals, its plasma frequencies missed the measured ones by 13% in the median and were mostly too high, most of all in the magnets Fe and FeSn, at 1.7 and 2.6 times the measured."}, "notes": ["BoltzTraP2 interpolated the bands from 203 irreducible k-points. The sums over the Fermi surface are at 300 K, without spin–orbit coupling, averaged over magnetic domains. The plasma frequency is Drude's, unscreened. All electrons are taken to have one mean free path λ, which isn't calculated. Correlations that make electrons heavier are left out.", "These are the figures of the magnetic order that is given, and can change much with that order.", "The remaining notes are on the crystal's structure and ground state.", "r²SCAN puts the magnetic metals Cr, Fe and Co too low in energy beside many of their compounds, so one that has been made can seem unstable, most of all where that element is among its competing phases.", "r²SCAN can give a metal moments that are too large, or that the real one lacks, and can choose the wrong order."], "caution": "The crystal's structure or ground state is in some doubt; see the notes after the results.", "structure": {"cell": {"a": 7.158}, "sites": [["Hf", "4a", 0, 0, 0], ["Cr", "16e", 0.6245, 0.6245, 0.6245], ["Al", "4c", 0.25, 0.25, 0.25]], "relaxed_in": "r²SCAN", "starting_structure": "a calculated one from the Alexandria database"}, "values": {"plasma_frequency_eV": 2.07, "rms_fermi_velocity_1e5_m_per_s": 1.5, "resistivity_times_mean_free_path_1e-16_ohm_m2": 18.9}, "ground_state": {"method": "r²SCAN", "program": "dft", "energy_above_hull_meV_per_atom": 289, "magnetic_order": "antiferromagnetic"}, "notes_on_the_results": {"notes": ["On their own k-mesh, these sums have 1.12 states per eV and atom at the Fermi level.", "The remaining notes are on the crystal's structure and ground state.", "In its magnetic order, a distortion strains the crystal by up to 2.1% and shifts atoms by up to 0.09 Å, which is averaged out in the structure that is given."]}, "run_times": {"this_property": ["r²SCAN single point with band energies, 3 runs (12 atoms, 500 k-points, spin-polarised): from 37 s (bands at 203 k-points) to 83 s (bands at 320 k-points) on 16 vCPUs, summing to 3.2 min.", "BoltzTraP2, band interpolation and Boltzmann transport, 2 runs (12 atoms, 14 bands): 4 s (80 irreducible k-points) and 5 s (203 irreducible k-points) on 4 vCPUs (AMD EPYC).", "Together these used 52 vCPU-minutes."]}}